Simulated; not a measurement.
{"material": "amorphous La₅₁Al₃₄Zr₁₅ oxide", "nominal_atomic_percent": {"Al": 13.2, "La": 19.81, "O": 61.17, "Zr": 5.83}, "how_its_cells_were_made": "The learned potential PET-MAD-S 1.6 cooled 6 melts of about 101 atoms (starting temperature 3500 to 4100 K) at 76 to 89 K/ps, with its pressure corrected to DFT's, to 45% of their starting temperature, and then to 300 K in a few ps. VASP, in r²SCAN+rVV10 without spin, then relaxed each glass's atoms and volume at 0 K. Springs kept the hot anions from pairing. So fast a quench leaves more disorder than a real glass has, and the composition may really crystallise or unmix.", "cell": "Number 5 of 6. One cell's values scatter about the glass's.", "atoms_in_the_cell": {"Al": 14, "La": 20, "O": 61, "Zr": 5}, "structure": {"method": "A learned potential's quench, last relaxed in r²SCAN+rVV10 by our DFT code.", "cubic_cell_side_angstrom": 11.281, "positions_angstrom": {"Al": [[11.04, 2.74, 7.71], [9.88, 5.09, 7.42], [4.03, 4.28, 6.81], [4.7, 2.13, 8.34], [1.26, 0.98, 6.62], [0.99, 2.68, 3.69], [8.13, 4.67, 1.1], [6.9, 1.96, 2.26], [9.46, 0.37, 6.14], [6.3, 5.02, 3.44], [3.76, 7.09, 7.86], [9.67, 0.9, 3.07], [2.75, 8.81, 10.24], [3.32, 4.44, 3.7]], "La": [[1.63, 4.81, 9.2], [9.47, 4.12, 4.06], [5.59, 11.2, 10.67], [8.66, 1.99, 9.43], [9.73, 10.25, 0.38], [3.99, 3.29, 0.77], [4.03, 7.99, 4.3], [5.99, 7.5, 0.4], [1.13, 5.91, 5.59], [6.84, 10.19, 3.51], [0.87, 10.11, 4.24], [0.59, 8.91, 8.0], [6.21, 4.82, 9.37], [3.96, 1.33, 4.33], [4.2, 10.43, 7.23], [7.03, 2.43, 6.13], [6.95, 6.37, 6.36], [9.42, 6.9, 9.97], [11.07, 3.25, 0.45], [0.84, 6.92, 1.76]], "O": [[7.74, 8.98, 1.64], [3.39, 3.72, 5.29], [4.93, 9.19, 2.31], [5.4, 6.73, 8.25], [0.45, 4.26, 4.17], [10.49, 7.49, 3.57], [6.0, 10.15, 8.58], [10.5, 10.71, 2.69], [1.84, 10.66, 6.46], [2.46, 3.09, 2.79], [4.76, 5.26, 11.17], [8.4, 8.32, 7.1], [10.1, 7.9, 0.85], [1.78, 8.72, 0.41], [2.13, 8.61, 2.98], [9.07, 1.33, 4.7], [2.04, 2.85, 10.78], [5.78, 4.31, 6.9], [6.24, 1.44, 3.85], [0.33, 4.27, 7.08], [1.36, 1.53, 4.95], [6.36, 2.38, 8.94], [5.05, 10.24, 5.0], [3.58, 8.27, 6.6], [4.31, 9.12, 10.97], [8.23, 0.79, 2.08], [2.99, 5.68, 7.12], [9.61, 5.29, 1.94], [1.52, 1.91, 8.09], [10.76, 3.28, 9.37], [8.0, 8.16, 4.25], [2.58, 6.01, 3.61], [7.4, 3.64, 2.38], [8.17, 0.33, 7.31], [10.8, 1.08, 7.0], [8.04, 11.18, 10.22], [5.69, 1.68, 1.02], [2.59, 7.45, 9.15], [4.84, 4.17, 2.89], [7.64, 5.8, 11.1], [9.66, 5.95, 5.83], [3.99, 0.88, 9.27], [10.81, 2.24, 2.76], [9.29, 3.27, 7.12], [11.0, 6.43, 8.26], [10.01, 9.31, 9.31], [3.05, 0.25, 0.37], [7.52, 8.37, 10.06], [2.14, 10.16, 9.26], [0.44, 8.14, 5.82], [4.78, 1.55, 6.66], [5.47, 6.28, 4.5], [7.11, 6.16, 2.3], [3.84, 3.64, 8.48], [8.71, 3.33, 0.04], [7.34, 4.46, 4.82], [0.7, 5.39, 11.26], [11.27, 0.8, 10.82], [8.34, 5.49, 8.28], [2.74, 11.16, 3.11], [10.0, 10.11, 5.57]], "Zr": [[1.89, 0.9, 10.1], [8.79, 7.41, 2.4], [3.12, 9.87, 1.6], [7.95, 9.72, 8.6], [9.65, 8.09, 5.46]]}}, "density": {"method": "The volume that VASP's r²SCAN+rVV10 gave after the learned potential's quench.", "known_error": "It was 4% from the measured density (root mean square) in 45 oxide glasses and dense films.", "g_per_cm3": 5.31}, "thermal_conductivity": {"method": "Calculated by the harmonic theory of Allen and Feldman, in r²SCAN+rVV10 without spin, by our plane-wave PAW DFT code. That relaxed the cell's atoms again at its volume, to 0.003 eV/Å, and found its force constants by perturbation theory, at 500 eV and Γ. They were interpolated to 4×4×4 wavevectors, with the long-ranged forces of the Born charges. A mode's diffusivity sums its couplings to the others by the heat flux, and we gave that sum's delta function a Gaussian's standard deviation of 1 meV, which is four spacings of the lower half of the modes. The modes have Bose–Einstein statistics, and the structure is frozen at every temperature. Anharmonicity, the long free paths of sound waves, any electrons' heat and a film's interfaces are left out.", "known_error": "It usually reads low, and it failed its check on films. For about 55 bulk oxide glasses at room temperature, it gave a median 0.8 of the measured value, and 0.65 to 1.1 for eight in ten. About a quarter of those were measured as diffusivities, which we multiplied by our own heat capacities. For 19 oxide and nitride films the median was 0.8 too, but that range was 0.5 to 1.6, and it predicted the changes between one laboratory's films no better than assuming none. In–Zn and In–Ga–Zn oxides read 0.45 to 0.75, and no oxide of Hf or Zr could be checked. Other temperatures are nearly unchecked, and the cold values can be much lower still, as Si₃N₄'s was at 100 K.", "at_300_k_w_per_m_k": 0.783, "along_x_y_and_z_at_300_k_w_per_m_k": [0.769, 0.773, 0.806], "by_temperature_w_per_m_k": {"100 K": 0.407, "150 K": 0.556, "200 K": 0.66, "250 K": 0.732, "300 K": 0.783, "400 K": 0.844, "500 K": 0.878, "600 K": 0.898}}, "dielectric_response": {"method": "Perturbation theory in r²SCAN+rVV10 by our DFT code, on a shifted 2×2×2 mesh, with the ions' part from the harmonic modes at Γ. One soft mode can dominate that part in a cell.", "known_error": "These weren't themselves checked against measurements. In 356 oxide cells both constants were a median 2% above those of a method in VASP, whose static constant erred by about 25% against measured oxides. That one was 1.6 to 1.8 times too high for five of nine films with much La or Zr, and only 0.4 to 0.6 of the four highest measured constants, those of Nb₂O₅, SrTa₂O₆, LaLuO₃ and a bismuth borate.", "electronic_dielectric_constant": 3.85, "static_dielectric_constant": 20.0, "mean_born_charges_e": {"Al": 2.74, "La": 4.06, "O": -2.36, "Zr": 4.83}}, "run_times": ["r²SCAN+rVV10 relaxation, perturbation theory with a field and Allen–Feldman sums in our DFT code (100 atoms): 500 s on 16 vCPUs (AMD EPYC)."]}